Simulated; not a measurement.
{"formula": "Li2Pt3Sb2", "space_group": "R3m", "property": "plasma frequency and Fermi velocity", "method": {"name": "r²SCAN", "program": "The DFT code and BoltzTraP2 26.3.1", "known_error": "In our tests on 28 metals, its plasma frequencies missed the measured ones by 13% in the median and were mostly too high, most of all in the magnets Fe and FeSn, at 1.7 and 2.6 times the measured."}, "notes": ["BoltzTraP2 interpolated the bands from 169 irreducible k-points. The sums over the Fermi surface are at 300 K, without spin–orbit coupling. The plasma frequency is Drude's, unscreened. All electrons are taken to have one mean free path λ, which isn't calculated. Correlations that make electrons heavier are left out."], "structure": {"cell": {"a": 4.415, "c": 21.539}, "sites": [["Li", "3a", 0, 0, 0], ["Li", "3a", 0, 0, 0.4864], ["Pt", "3a", 0, 0, 0.123], ["Pt", "3a", 0, 0, 0.6179], ["Pt", "3a", 0, 0, 0.8684], ["Sb", "3a", 0, 0, 0.2493], ["Sb", "3a", 0, 0, 0.7417]], "relaxed_in": "r²SCAN", "starting_structure": "a calculated one from the Open Quantum Materials Database"}, "values": {"plasma_frequency_eV": 4.75, "rms_fermi_velocity_1e5_m_per_s": 5.85, "resistivity_times_mean_free_path_1e-16_ohm_m2": 14.3, "lowest_plasma_frequency_eV": 4.24, "highest_plasma_frequency_eV": 4.99, "resistivity_times_mean_free_path_along_best_axis_1e-16_ohm_m2": 13.6, "resistivity_times_mean_free_path_along_worst_axis_1e-16_ohm_m2": 16.1}, "ground_state": {"method": "r²SCAN", "program": "dft", "energy_above_hull_meV_per_atom": 57, "magnetic_order": "none"}, "notes_on_the_results": {"notes": ["The plasma frequency is 4.99 eV in the ab plane and 4.24 along c, with a root mean square of 4.75. On their own k-mesh, these sums have 0.44 states per eV and atom at the Fermi level.", "The resistivity times λ is 13.6 × 10⁻¹⁶ Ω m² in the ab plane and 16.1 along c, with a harmonic mean of 14.3."]}, "run_times": {"this_property": ["r²SCAN single point with band energies, 2 runs (7 atoms, 392 k-points): 20 s (bands at 88 k-points) and 32 s (bands at 169 k-points) on 4 vCPUs (Intel Xeon).", "r²SCAN single point with band energies (7 atoms, 392 k-points, bands at 320 k-points): 11 s on 16 vCPUs (AMD EPYC).", "BoltzTraP2, band interpolation and Boltzmann transport, 2 runs (7 atoms, 5 bands): 7 s (88 irreducible k-points) and 8 s (169 irreducible k-points) on 4 vCPUs (AMD EPYC).", "Together these used 7.4 vCPU-minutes."]}}